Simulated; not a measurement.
{"formula": "Cs2CuSbBr6", "space_group": "Fm-3m", "property": "refractive index and optical absorption", "method": {"name": "r²SCAN+rVV10 by independent particles, moved to HSE06's gap, without excitons, local fields, phonons or spin–orbit coupling", "program": "dft", "known_error": "In our tests on 54 crystals with direct gaps over 1.2 eV, it missed the refractive index measured below the gap by 3% on average, while Abbe numbers were about a quarter too high, and absorption near the edge was often only half the measured."}, "notes": ["The onsets share the error of HSE06's gap. In our tests on 80 compounds of Cu or Ag, HSE06 missed the measured gap by 0.35 eV on average, and was usually too narrow.", "Coordinates of k are in the reciprocal axes of the conventional cell.", "The remaining notes are on the crystal's structure and ground state.", "r²SCAN binds monovalent Cu in halides too weakly against divalent Cu and the metal, by 0.3 to 0.5 eV for each Cu atom in our tests against measurement. So it makes the real CuCl, CuBr and CuI unstable, and halides with less Cu too stable.", "r²SCAN+rVV10 puts Cu's and Ag's filled d levels too high, so such a compound's gap is typically 1 to 2 eV too narrow, and can close."], "caution": "Some of these results are doubtful; see the notes after them.", "values": {"refractive_index_at_long_wavelengths": 2.46, "electronic_permittivity": 6.04, "refractive_index_at_589_nm": 3.04, "abbe_number": null, "onset_of_direct_absorption_at_1_per_μm_eV": 2.4, "onset_above_band_gap_eV": 1.26, "onset_of_direct_absorption_at_10_per_μm_eV": 2.4, "direct_absorption_at_589_nm_per_μm": 0, "efficiency_of_an_ideal_solar_cell_0.5_μm_thick_by_direct_absorption_percent": 5.5}, "structure": {"cell": {"a": 10.853}, "sites": [["Cs", "8c", 0.25, 0.25, 0.25], ["Cu", "4a", 0, 0, 0], ["Sb", "4b", 0.5, 0.5, 0.5], ["Br", "24e", 0.2413, 0, 0]], "relaxed_in": "r²SCAN+rVV10", "starting_structure": "a calculated one from the Alexandria database"}, "ground_state": {"method": "r²SCAN+rVV10", "program": "dft", "energy_above_hull_meV_per_atom": 18, "magnetic_order": "none"}, "notes_on_the_results": {"notes": ["Every transition is moved up by 0.78 eV, which makes the least direct gap 2.40 eV, as in HSE06. The band gap in HSE06 is 1.14 eV, and without phonons nothing is absorbed between the two.", "The transition across r²SCAN+rVV10's least direct gap, at a point near k = (0.69, 0.46, 0.34), is allowed: its Kane energy 2|p|²/m is 1.31 eV, as a mean over polarisations.", "Up to 9 eV, the mean ε₂, smoothed by 0.1 eV, has peaks of 8.9 at 2.6 eV, 9.8 at 3.2 eV, 3.1 at 5.8 eV and 5.2 at 8.6 eV.", "The index rises by 0.7174 from 656 to 486 nm, for an Abbe number of 2.9, which doesn't count, since the crystal absorbs at or near those wavelengths.", "Sunlight (AM1.5G) offers 43.1 mA/cm² above the band gap of 1.14 eV, of which a film 500 nm thick on a mirror, with no reflection at its front, absorbs 7.5 by direct transitions. With only the radiative loss of a perfect absorber with that gap, a film's efficiency would be 5.5%. With so indirect a gap a real film also absorbs with a phonon's help, as silicon does, and could be far more efficient."]}, "run_times": {"this_property": ["HSE06 single point with band energies (10 atoms, 4×4×4 k-mesh, bands at 1 k-point): 21 s on 16 vCPUs (Intel Xeon).", "r²SCAN+rVV10 single point with independent-particle optics (10 atoms, 5×5×5 k-mesh, 103 bands, k·p interpolation between the k-points): 36 s on 4 vCPUs (Intel Xeon).", "r²SCAN+rVV10 single point with independent-particle optics (10 atoms, 5×5×5 k-mesh, 1 k-point for the optics, 20 empty bands): 26 s on 4 vCPUs (Intel Xeon).", "Together these used 9.7 vCPU-minutes."]}}